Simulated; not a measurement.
{"material": "amorphous Si₀.₉Zr₀.₁O₂ on monolayer WS₂", "family": "amorphous insulators on monolayer channels", "design": {"channel": "WS2", "host": "Si", "guest": "Zr", "share": 0.1, "nitrogen": 0}, "what": "one periodic stack of amorphous Si₀.₉Zr₀.₁O₂ and monolayer WS₂, with two interfaces", "formula": "W12Zr4H8O86S24Si37", "method": "A stack is periodic, with one perfect trigonal prismatic sheet of 12 formula units between the two faces of a film of the insulator. The film was melted and quenched alone by the learned potential PET-MAD, with every mass set to 25 u, and four hydrogens on each face, which extra anions balance (two H₂O in an oxide). Restraints kept it within 21 Å, the anions apart, and each hydrogen on an anion near its face. That potential, with D3's dispersion, laid the sheet on the film and set the stack's height. Then r²SCAN+rVV10 relaxed its atoms for up to about eight steps at Γ, and r²SCAN at one other k-point lined up the sheet and the film's middle by the potentials at their atoms. The insulator's edges are medians over 6 cells of the glass alone, which PET-MAD quenched and r²SCAN relaxed. They are from PBE0 with 1/ε∞ of exact exchange, in one snapshot of PET-MAD's zero-point and 300 K vibrations. The sheet is cut from the 2H crystal, as r²SCAN+rVV10 relaxes that. Its edges are the free sheet's in HSE06, each moved as spin–orbit coupling moves r²SCAN's. The code is our DFT code, but for the crystal, the spin–orbit shifts and the glass's ε∞, which are VASP's.", "check_against_measurements": {"summary": "This method failed its check, against 20 barriers for holes by photoemission on MoS₂ and WS₂ of one or more layers. A change of insulator was 1.31 eV off (root mean square), where 0.5 was allowed and predicting no change gives 1.28. The values were 1.0 eV off, and the worst, one each of TiO₂ and ZnO, 2.5 eV. Three changes of channel on silica were 0.95 eV off, against 0.57. Six conduction edges by internal photoemission were from 0.4 eV too low to 1.4 eV too high. These figures are from before hydrogen was tethered to the anions in the melt. The channel's gap, which the barrier for electrons subtracts, is unchecked, as are the density, the permittivity and the bonds.", "properties": {}}, "caveats": ["The barriers rest on the dipoles of the film's faces, which the potential and the assumed amount of hydrogen set, and the standard errors leave that out. The potential feels no long-range field, and nothing keeps a film unpolarised. So a stack's barriers are for the film's middle, between faces whose own can differ by 2 eV. An insulator that is grown on a sheet may meet it quite differently, and its screening of the sheet's gap isn't included.", "A stack has a gap if r²SCAN gives it over 0.3 eV at its one k-point. The others are averaged in, and the mean is unsound if they are the majority.", "By our own rule, a cell is partly crystallised if its cations' strongest Bragg peak is over half a perfect crystal's. Glassy ones have 0.15 to 0.4 of it, and some lie between.", "The hybrid's gaps of these glasses can miss those of real films by about 2 eV either way. Silica's is 9.9 eV against a measured 8.9 (Afanas'ev and Stesmans, 2000).", "The quick quench leaves defects in some films, such as molecules of water, or silicon with under four anions."], "against_photoemission": "This very pair wasn't compared. In the check's SiO₂ on monolayer WS₂, the barrier for holes is 0.97 eV above one group's measured value. In the check's SiO₂ on multilayer WS₂, the insulator's conduction edge over the channel's valence edge is 0.59 eV above one group's measured value, and the barrier for holes is 0.85 eV above one group's measured value. This design may miss by another amount.", "this_stack": {"electron_barrier_ev": 1.508, "hole_barrier_ev": 5.793, "r2scan_gap_at_one_k_point_ev": 2.102}, "mean_of_all_stacks": {"electron_barrier_ev": 2.799, "hole_barrier_ev": 4.501, "percent_with_a_gap": 100.0}, "partly_crystallised": false, "strongest_bragg_peak_of_the_cations": 0.239, "closest_pair_across_without_hydrogen": {"atoms": "S–Si", "angstrom": 2.37}, "hydrogens_on_no_anion": 0, "oxygens_with_two_or_more_hydrogens": 1, "silicons_with_under_four_anions": 1, "quench_ps": 13.8, "structure_from_learned_potential": {"lattice_angstrom": [[10.97, 0.0, 0.0], [-5.485, 9.5, 0.0], [0.0, 0.0, 28.509]], "sites_fractional": [["W", 0.1862, 0.6476, 0.0495], ["S", 0.8518, 0.3126, 0.9941], ["S", 0.8524, 0.3152, 0.1037], ["W", 0.3529, 0.9805, 0.0493], ["S", 0.0214, 0.6477, 0.9943], ["S", 0.0186, 0.6471, 0.1039], ["W", 0.1859, 0.1472, 0.0487], ["S", 0.8534, 0.8158, 0.9949], ["S", 0.8526, 0.8128, 0.1032], ["W", 0.3534, 0.4802, 0.049], ["S", 0.0182, 0.1465, 0.9944], ["S", 0.0202, 0.1474, 0.1041], ["W", 0.5192, 0.8134, 0.0493], ["S", 0.1857, 0.4801, 0.9949], ["S", 0.1865, 0.4804, 0.1038], ["W", 0.5195, 0.3141, 0.0486], ["S", 0.1865, 0.98, 0.9943], ["S", 0.1855, 0.9809, 0.1036], ["W", 0.6859, 0.647, 0.0485], ["S", 0.3525, 0.3136, 0.9938], ["S", 0.3527, 0.3135, 0.1034], ["W", 0.8527, 0.9812, 0.0495], ["S", 0.519, 0.6475, 0.994], ["S", 0.52, 0.6466, 0.1037], ["W", 0.6861, 0.1469, 0.0494], ["S", 0.3528, 0.8139, 0.9945], ["S", 0.3527, 0.8143, 0.1042], ["W", 0.8535, 0.4811, 0.0483], ["S", 0.5202, 0.1465, 0.9947], ["S", 0.5195, 0.1487, 0.1038], ["W", 0.0198, 0.8134, 0.0489], ["S", 0.6865, 0.481, 0.9935], ["S", 0.6874, 0.4814, 0.1027], ["W", 0.0184, 0.3129, 0.0492], ["S", 0.6858, 0.98, 0.9949], ["S", 0.6856, 0.9803, 0.1043], ["Si", 0.6431, 0.5272, 0.2355], ["O", 0.628, 0.609, 0.591], ["Zr", 0.9082, 0.0236, 0.6654], ["Si", 0.7169, 0.9605, 0.8718], ["Si", 0.2732, 0.1369, 0.872], ["O", 0.7499, 0.1867, 0.7689], ["O", 0.6365, 0.4452, 0.8735], ["O", 0.8311, 0.8147, 0.5445], ["O", 0.6362, 0.1535, 0.5142], ["O", 0.0576, 0.5934, 0.7254], ["O", 0.5428, 0.4215, 0.1959], ["O", 0.9799, 0.2484, 0.6457], ["Si", 0.1036, 0.8767, 0.6183], ["O", 0.3579, 0.1206, 0.2082], ["O", 0.2731, 0.5117, 0.485], ["O", 0.9497, 0.4765, 0.6414], ["O", 0.8941, 0.7573, 0.8242], ["O", 0.3015, 0.7345, 0.4414], ["Si", 0.0631, 0.6132, 0.6695], ["O", 0.0825, 0.8317, 0.5611], ["O", 0.5915, 0.8428, 0.3642], ["Si", 0.7623, 0.8188, 0.2544], ["O", 0.812, 0.01, 0.7241], ["O", 0.7602, 0.9851, 0.816], ["O", 0.8311, 0.2885, 0.5762], ["O", 0.5988, 0.4416, 0.285], ["Si", 0.9619, 0.8838, 0.3391], ["O", 0.9453, 0.5508, 0.4208], ["O", 0.1275, 0.5011, 0.8045], ["O", 0.5389, 0.4266, 0.3825], ["Si", 0.9429, 0.6175, 0.37], ["Si", 0.7216, 0.0265, 0.7665], ["Si", 0.6305, 0.2892, 0.6746], ["O", 0.4265, 0.6754, 0.6095], ["O", 0.4444, 0.6098, 0.4119], ["Zr", 0.8417, 0.574, 0.8546], ["O", 0.1919, 0.9053, 0.418], ["O", 0.3951, 0.9021, 0.6871], ["O", 0.8844, 0.8049, 0.2887], ["O", 0.5909, 0.2331, 0.367], ["O", 0.1324, 0.4033, 0.7238], ["O", 0.8133, 0.5997, 0.2226], ["O", 0.8399, 0.9471, 0.897], ["O", 0.6716, 0.4379, 0.6481], ["O", 0.6195, 0.3063, 0.7293], ["Si", 0.1614, 0.5458, 0.7511], ["O", 0.3588, 0.279, 0.8389], ["Si", 0.4621, 0.8062, 0.5742], ["O", 0.5985, 0.8201, 0.5478], ["O", 0.0474, 0.7431, 0.6531], ["Si", 0.1216, 0.5699, 0.8546], ["O", 0.3285, 0.1651, 0.3864], ["Si", 0.9404, 0.765, 0.221], ["O", 0.8502, 0.5969, 0.576], ["O", 0.9259, 0.7192, 0.9109], ["O", 0.3211, 0.6773, 0.7436], ["Si", 0.1753, 0.5495, 0.3437], ["O", 0.8078, 0.4501, 0.7954], ["O", 0.6268, 0.6678, 0.2426], ["O", 0.9391, 0.7631, 0.3765], ["O", 0.8655, 0.8615, 0.209], ["O", 0.1535, 0.7283, 0.8397], ["Si", 0.2603, 0.0008, 0.3711], ["Si", 0.2722, 0.5493, 0.6218], ["O", 0.1709, 0.4921, 0.3972], ["O", 0.6292, 0.3615, 0.562], ["O", 0.1328, 0.9743, 0.3346], ["O", 0.2629, 0.4146, 0.6474], ["Si", 0.5595, 0.073, 0.3709], ["Si", 0.688, 0.5009, 0.5958], ["O", 0.1365, 0.0975, 0.901], ["Si", 0.699, 0.7804, 0.5796], ["O", 0.3759, 0.0019, 0.4954], ["Si", 0.7262, 0.3028, 0.5394], ["O", 0.5671, 0.2269, 0.8169], ["Si", 0.274, 0.8862, 0.8277], ["O", 0.5575, 0.916, 0.7559], ["O", 0.3235, 0.7417, 0.5379], ["O", 0.6062, 0.6375, 0.3366], ["O", 0.7233, 0.9252, 0.2796], ["O", 0.968, 0.495, 0.877], ["O", 0.7033, 0.096, 0.89], ["O", 0.5195, 0.2511, 0.4538], ["O", 0.7455, 0.8809, 0.6248], ["O", 0.4921, 0.1616, 0.6514], ["O", 0.1079, 0.1597, 0.6926], ["O", 0.3466, 0.6408, 0.3321], ["Si", 0.9369, 0.5493, 0.4763], ["O", 0.4845, 0.9457, 0.6001], ["Si", 0.6372, 0.5059, 0.3374], ["O", 0.0815, 0.6311, 0.3433], ["Si", 0.2164, 0.5729, 0.5254], ["Si", 0.492, 0.2708, 0.399], ["Zr", 0.9752, 0.889, 0.8771], ["O", 0.313, 0.9017, 0.7725], ["O", 0.8148, 0.4088, 0.4968], ["O", 0.0865, 0.5867, 0.502], ["Si", 0.4924, 0.6749, 0.3596], ["O", 0.2098, 0.6304, 0.6509], ["Si", 0.1321, 0.31, 0.6811], ["O", 0.2475, 0.5806, 0.887], ["Si", 0.4145, 0.9954, 0.6415], ["Si", 0.5127, 0.2969, 0.8562], ["O", 0.6971, 0.0864, 0.3431], ["Si", 0.7289, 0.9582, 0.3359], ["Si", 0.2984, 0.5861, 0.4334], ["O", 0.0133, 0.9473, 0.6308], ["O", 0.4075, 0.922, 0.8606], ["O", 0.1806, 0.4858, 0.573], ["O", 0.7927, 0.5237, 0.3446], ["Si", 0.5249, 0.1123, 0.472], ["O", 0.2076, 0.9868, 0.8404], ["Si", 0.3977, 0.8483, 0.7399], ["O", 0.0965, 0.8181, 0.2152], ["O", 0.561, 0.043, 0.4273], ["O", 0.2688, 0.9709, 0.6209], ["O", 0.5735, 0.8177, 0.8845], ["Si", 0.8773, 0.3131, 0.6308], ["O", 0.9439, 0.699, 0.4895], ["O", 0.1023, 0.4204, 0.3071], ["O", 0.7441, 0.2362, 0.6646], ["Zr", 0.2182, 0.8281, 0.4758], ["O", 0.3923, 0.979, 0.3531], ["O", 0.8764, 0.9663, 0.3535], ["O", 0.4253, 0.1705, 0.8965], ["Si", 0.6942, 0.2975, 0.7783], ["Si", 0.9206, 0.7367, 0.5437], ["H", 0.4738, 0.3247, 0.2043], ["H", 0.0479, 0.429, 0.2822], ["H", 0.4002, 0.0881, 0.1854], ["H", 0.2692, 0.0362, 0.2156], ["H", 0.2257, 0.5444, 0.9185], ["H", 0.7803, 0.1881, 0.8825], ["H", 0.4745, 0.018, 0.8694], ["H", 0.4853, 0.8136, 0.8775]]}, "structure_after_r2scan": {"lattice_angstrom": [[10.97, 0.0, 0.0], [-5.485, 9.5, 0.0], [0.0, 0.0, 28.509]], "sites_fractional": [["W", 0.2003, 0.6176, 0.0517], ["S", 0.8666, 0.283, 0.9967], ["S", 0.8669, 0.2851, 0.107], ["W", 0.3675, 0.9511, 0.0508], ["S", 0.0344, 0.6181, 0.9963], ["S", 0.0339, 0.6159, 0.1068], ["W", 0.1994, 0.1173, 0.051], ["S", 0.8667, 0.7864, 0.9995], ["S", 0.8693, 0.7804, 0.108], ["W", 0.3675, 0.4513, 0.0516], ["S", 0.0293, 0.1154, 0.9975], ["S", 0.0368, 0.1199, 0.1079], ["W", 0.5341, 0.7843, 0.0523], ["S", 0.1994, 0.4498, 0.9971], ["S", 0.2011, 0.4514, 0.1068], ["W", 0.5331, 0.2837, 0.0508], ["S", 0.1996, 0.9499, 0.9958], ["S", 0.2035, 0.9532, 0.1057], ["W", 0.6988, 0.6154, 0.0526], ["S", 0.3661, 0.2849, 0.996], ["S", 0.366, 0.283, 0.1057], ["W", 0.8669, 0.9523, 0.0543], ["S", 0.535, 0.6184, 0.9969], ["S", 0.5326, 0.6174, 0.1071], ["W", 0.7002, 0.1173, 0.0523], ["S", 0.3682, 0.7836, 0.9964], ["S", 0.3663, 0.785, 0.1067], ["W", 0.8672, 0.451, 0.0512], ["S", 0.5354, 0.1175, 0.9962], ["S", 0.5322, 0.1176, 0.1063], ["W", 0.0361, 0.7837, 0.0521], ["S", 0.7007, 0.4522, 0.9962], ["S", 0.699, 0.447, 0.1063], ["W", 0.0331, 0.2836, 0.0523], ["S", 0.7021, 0.9508, 0.9981], ["S", 0.6981, 0.9511, 0.1083], ["Si", 0.6299, 0.5477, 0.2293], ["O", 0.6241, 0.6159, 0.5885], ["Zr", 0.914, 0.031, 0.6651], ["Si", 0.6985, 0.9433, 0.8657], ["Si", 0.2653, 0.1345, 0.8716], ["O", 0.7367, 0.1884, 0.7639], ["O", 0.6268, 0.4485, 0.8712], ["O", 0.83, 0.8249, 0.5441], ["O", 0.6442, 0.1685, 0.5112], ["O", 0.0582, 0.6126, 0.7269], ["O", 0.5041, 0.442, 0.1958], ["O", 0.9714, 0.2533, 0.6459], ["Si", 0.1033, 0.8819, 0.6163], ["O", 0.3505, 0.1269, 0.2116], ["O", 0.2876, 0.542, 0.4867], ["O", 0.9417, 0.4806, 0.6461], ["O", 0.8858, 0.758, 0.8236], ["O", 0.3234, 0.7662, 0.4432], ["Si", 0.0569, 0.6245, 0.6709], ["O", 0.0803, 0.8378, 0.5589], ["O", 0.5886, 0.8569, 0.3602], ["Si", 0.7727, 0.8376, 0.2536], ["O", 0.8238, 0.0267, 0.7234], ["O", 0.7703, 0.0044, 0.8143], ["O", 0.832, 0.2991, 0.577], ["O", 0.61, 0.4648, 0.2791], ["Si", 0.9583, 0.8985, 0.3393], ["O", 0.9371, 0.5599, 0.419], ["O", 0.1171, 0.4958, 0.8038], ["O", 0.5358, 0.4375, 0.3763], ["Si", 0.9413, 0.6337, 0.3688], ["Si", 0.7241, 0.0349, 0.7644], ["Si", 0.6191, 0.2951, 0.6743], ["O", 0.422, 0.6838, 0.6103], ["O", 0.4512, 0.629, 0.4108], ["Zr", 0.8339, 0.5741, 0.8544], ["O", 0.1912, 0.9142, 0.4173], ["O", 0.3839, 0.914, 0.6938], ["O", 0.8798, 0.8211, 0.2908], ["O", 0.5901, 0.245, 0.3632], ["O", 0.1207, 0.4153, 0.7207], ["O", 0.7858, 0.6117, 0.2045], ["O", 0.8134, 0.9262, 0.895], ["O", 0.6602, 0.4407, 0.6455], ["O", 0.6164, 0.3208, 0.7286], ["Si", 0.1549, 0.5539, 0.7518], ["O", 0.3484, 0.2734, 0.8368], ["Si", 0.4654, 0.8214, 0.5777], ["O", 0.5991, 0.8334, 0.55], ["O", 0.0338, 0.7489, 0.652], ["Si", 0.1091, 0.5623, 0.8545], ["O", 0.3306, 0.1754, 0.3882], ["Si", 0.9131, 0.7702, 0.1888], ["O", 0.8492, 0.6077, 0.5767], ["O", 0.9251, 0.7186, 0.9092], ["O", 0.3162, 0.682, 0.7449], ["Si", 0.1733, 0.5641, 0.3463], ["O", 0.8066, 0.4537, 0.7942], ["O", 0.6278, 0.692, 0.2425], ["O", 0.9374, 0.7781, 0.3771], ["O", 0.8608, 0.8822, 0.2051], ["O", 0.1453, 0.7208, 0.838], ["Si", 0.2592, 0.0128, 0.3706], ["Si", 0.2642, 0.5628, 0.6214], ["O", 0.1763, 0.5204, 0.4012], ["O", 0.6337, 0.3737, 0.5582], ["O", 0.1305, 0.989, 0.3357], ["O", 0.2529, 0.4252, 0.645], ["Si", 0.5584, 0.0851, 0.3683], ["Si", 0.6847, 0.5084, 0.5939], ["O", 0.126, 0.0969, 0.899], ["Si", 0.699, 0.7888, 0.5797], ["O", 0.3817, 0.0325, 0.4942], ["Si", 0.734, 0.3154, 0.538], ["O", 0.562, 0.2303, 0.8159], ["Si", 0.2726, 0.8807, 0.8358], ["O", 0.5676, 0.9108, 0.7501], ["O", 0.3289, 0.7669, 0.5405], ["O", 0.604, 0.6507, 0.3341], ["O", 0.7338, 0.9474, 0.2779], ["O", 0.9554, 0.4891, 0.8763], ["O", 0.6595, 0.0557, 0.8901], ["O", 0.5355, 0.2775, 0.4505], ["O", 0.7489, 0.8837, 0.6261], ["O", 0.4753, 0.1663, 0.6538], ["O", 0.1113, 0.1736, 0.6909], ["O", 0.3423, 0.6508, 0.3322], ["Si", 0.9409, 0.5651, 0.4743], ["O", 0.4971, 0.9586, 0.6072], ["Si", 0.6392, 0.5223, 0.3324], ["O", 0.0833, 0.649, 0.344], ["Si", 0.2223, 0.5996, 0.5253], ["Si", 0.496, 0.2866, 0.3958], ["Zr", 0.966, 0.8879, 0.8771], ["O", 0.3452, 0.9136, 0.7844], ["O", 0.8357, 0.4213, 0.4978], ["O", 0.0987, 0.6171, 0.4979], ["Si", 0.4923, 0.6888, 0.3574], ["O", 0.2041, 0.6461, 0.6503], ["Si", 0.1264, 0.3204, 0.6799], ["O", 0.2334, 0.5699, 0.8871], ["Si", 0.4114, 0.9999, 0.6459], ["Si", 0.5039, 0.2973, 0.8551], ["O", 0.698, 0.1007, 0.342], ["Si", 0.7312, 0.9738, 0.3339], ["Si", 0.3115, 0.614, 0.4347], ["O", 0.0264, 0.9676, 0.6267], ["O", 0.3754, 0.8994, 0.8787], ["O", 0.1737, 0.5072, 0.5719], ["O", 0.7934, 0.5401, 0.3424], ["Si", 0.532, 0.1348, 0.4696], ["O", 0.2023, 0.9808, 0.8422], ["Si", 0.4031, 0.8534, 0.7441], ["O", 0.0687, 0.8134, 0.1942], ["O", 0.5602, 0.059, 0.4252], ["O", 0.2686, 0.9573, 0.6187], ["O", 0.5539, 0.7969, 0.858], ["Si", 0.8694, 0.3191, 0.6322], ["O", 0.9295, 0.7029, 0.4886], ["O", 0.0917, 0.4232, 0.3153], ["O", 0.7286, 0.238, 0.6623], ["Zr", 0.2294, 0.8528, 0.476], ["O", 0.3901, 0.9904, 0.3517], ["O", 0.8756, 0.9832, 0.3554], ["O", 0.4189, 0.174, 0.8964], ["Si", 0.6881, 0.3029, 0.7774], ["Si", 0.9168, 0.7441, 0.5427], ["H", 0.4477, 0.3423, 0.2033], ["H", 0.0451, 0.424, 0.2869], ["H", 0.406, 0.0973, 0.1938], ["H", 0.2557, 0.0465, 0.2091], ["H", 0.209, 0.5232, 0.9171], ["H", 0.7379, 0.1447, 0.8996], ["H", 0.4625, 0.9873, 0.8845], ["H", 0.47, 0.7801, 0.8746]]}, "definitions": "The barrier for holes is the channel's valence edge less the insulator's, and that for electrons is the insulator's conduction edge less the channel's. By our own rule, the glass's valence edge passes over one filled level for every 20 anions, which in oxides usually puts it 0.2 to 0.7 eV under the highest, and with nitrogen can put it further. Its conduction edge passes over up to as many empty levels that are spread over fewer than ten atoms.", "run_times": ["r²SCAN and HSE06 on the channel in our DFT code, 2 runs (3 to 12 atoms): 22 to 28 s each on 16 vCPUs (AMD EPYC, Intel Xeon).", "melt, quench and vibrations of the glass with PET-MAD, 6 runs (114 atoms): 2,374 to 2,482 s each on 4 vCPUs (AMD EPYC).", "r²SCAN relaxation of the glass in our DFT code, 6 runs (114 atoms): 124 to 277 s each on 16 vCPUs (AMD EPYC, Intel Xeon).", "levels of the glass in our DFT code, once with HSE06 and twice with dielectric-dependent PBE0, 6 runs (114 atoms): 188 to 464 s each on 16 vCPUs (AMD EPYC, Intel Xeon).", "melt and quench of the film with PET-MAD, 16 runs (135 atoms): 1,825 to 2,632 s each on 4 vCPUs (AMD EPYC).", "relaxation of the sheet on the film with PET-MAD and D3, 16 runs (171 atoms): 343 to 940 s each on 4 vCPUs (AMD EPYC).", "r²SCAN+rVV10 relaxation of the stack in our DFT code, 16 runs (171 atoms): 66 to 147 s each on 16 vCPUs (AMD EPYC, Intel Xeon)."]}